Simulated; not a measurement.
{"material": "amorphous SiO₂/largely crystalline HfO₂ with an oxide layer of 75% Lu and 25% Al", "family": "dipole layers between amorphous silica and largely crystalline hafnia", "design": {"dopant": "Al", "codopant": "Lu", "share": 75}, "added_cations_1e14_per_cm2": {"Al": 1.81, "Lu": 5.44}, "method": "Learned potentials made this structure. NEP89 quenched the two films, and PET-MAD relaxed them, and then, with every mass set to 25 u, melted the middle of the stack at 5000 K, held it at 3200 K for 4.5 ps, cooled it to 1400 K in 9 ps and then to 100 K, and relaxed it. r²SCAN at 500 eV (PAW, Γ point, dipole correction) then relaxed it for up to 12 steps, towards 0.12 eV/Å. Atoms tagged 0 stayed where the potentials put them, and those tagged 2 moved as one body. The undoped stacks' and crystalline oxides' values were calculated beforehand in the DFT code, with the same PAW files. A threshold shift is the vacuum step of a blank, which is the same stack with a layer of HfO₂, less this stack's.", "check_against_measurements": "This method missed its check: for six elements, differences between mean shifts were 0.32 V off, where 0.25 was allowed and predicting no change gives 0.44. That supports a large change's direction, and not its size. The other quantities are unchecked. Measured with Al alone, in other stacks: +40 mV for each 10¹⁴/cm² (Suarez-Segovia et al., IEEE Electron Device Letters), and +0.12 V for 0.56 nm of its oxide (Zheng et al., IEEE Transactions on Electron Devices, 2022). No measured shift was compared for Lu.", "limits": "There is no silicon channel, gate metal or fixed charge, and the layer was put at the interface by hand. The potentials have no explicit long-range electrostatics. PET-MAD's energies favour large dipoles more than r²SCAN's do, so it probably exaggerates differences between layers. The slab's free faces can set its gap. The melt's height is fixed by an assumed volume for each oxide, which the added thickness mostly repeats.", "note": "This is one small glass. Its step scatters from glass to glass by 0.6 to 1.2 V, depending on the layer, so only the mean of many is a prediction. A state's shares are as the DFT code divides it among the atoms, and another division would give other shares.", "zero_of_the_shifts": "The blank only adds HfO₂ to HfO₂, which should shift nothing, yet its vacuum step lies 0.26 ± 0.05 V from that of the stack with no layer, for an unknown cause. So the zero of these shifts is unsure by about that much, and those from the blank were mostly more negative than the measured ones. This layer's mean shift is negative from the blank and positive from the stack with no layer, so the calculation doesn't show which way it moves a threshold.", "threshold_shift_of_all_cells_V": {"mean": -0.116, "standard_error": 0.075, "cells": 128, "mean_from_the_stack_with_no_layer": 0.149}, "r2SCAN": {"vacuum_step_hafnia_less_silica_eV": -0.942, "slab_gap_eV": 4.135, "highest_filled_state_shares": {"Si": 0.0, "O": 0.95, "Hf": 0.04, "Lu": 0.0, "Al": 0.0}, "lowest_empty_state_shares": {"Si": 0.01, "O": 0.48, "Hf": 0.47, "Lu": 0.04, "Al": 0.01}, "threshold_shift_V": 0.091, "largest_force_left_eV_per_angstrom": 0.143, "dopants": {"Al": {"effective_coordination_number": 4.45, "oxygen_bond_angstrom": 1.822, "share_of_its_oxygens_on_Si": 0.11, "share_of_its_oxygens_on_Hf": 0.78}, "Lu": {"effective_coordination_number": 5.4, "oxygen_bond_angstrom": 2.221, "share_of_its_oxygens_on_Si": 0.44, "share_of_its_oxygens_on_Hf": 0.6}}, "Si_O_Si_bridges": 43, "oxygens_on_one_Si": 11, "O_O_bonds": 0}, "structure_from_the_learned_potentials": {"cell_angstrom": [10.5, 10.5, 29.0], "elements": "Si O Si O O O O O O Si O O O O Si Si O Si O Si O O O O Si O Si Si O O Si O O Si Si Si O O O Si O Si O O O Si Si Si Si O O O O O O O O O O O Si Si O O Si O O Si O O O O O O O Hf Hf O O Hf O O O Hf O O Hf O Hf O O Hf O Hf O O Hf Hf O O Hf O O Hf O O O O Hf Hf Hf O O O O O Hf O Hf O O O O O O O O Hf Hf O O O Hf Hf Hf O O O O O O Hf Hf O Lu Lu Lu O Lu O O O O O Lu O Al Lu O O Al O O O", "tags": "00010100001101010001111001111001111101100101001000011001000111011110001111212111112121212121211111221211212122221112212222211211122122121222122211111111111111111111", "positions_angstrom": [[9.522, 5.212, 6.545], [1.116, 10.161, 7.756], [8.882, 2.516, 6.538], [1.787, 10.463, 12.405], [2.77, 6.05, 5.713], [8.014, 3.049, 12.621], [8.828, 3.955, 5.762], [6.67, 3.954, 9.111], [2.35, 8.626, 5.831], [1.227, 9.735, 6.166], [5.227, 8.629, 12.899], [8.94, 6.916, 10.24], [7.623, 1.512, 6.271], [4.676, 8.166, 10.327], [9.323, 7.994, 6.485], [3.353, 4.459, 9.277], [2.025, 3.406, 5.45], [4.542, 7.228, 8.996], [2.175, 1.933, 7.501], [2.822, 0.755, 11.42], [6.886, 9.52, 10.627], [0.711, 1.913, 9.605], [2.304, 2.33, 11.701], [5.944, 7.46, 8.177], [6.15, 8.318, 6.797], [4.229, 0.561, 12.113], [8.44, 7.008, 11.791], [10.057, 7.901, 9.58], [2.71, 0.41, 9.81], [8.635, 5.38, 7.913], [1.447, 2.0, 6.044], [9.585, 9.42, 10.073], [6.136, 2.197, 11.042], [5.894, 8.433, 11.376], [9.118, 4.09, 11.946], [1.206, 3.019, 10.696], [1.71, 0.561, 5.323], [4.221, 3.133, 9.601], [0.966, 7.75, 10.293], [3.375, 7.465, 6.281], [9.518, 6.581, 5.703], [7.386, 1.653, 11.914], [7.717, 8.217, 6.377], [4.244, 5.757, 9.626], [3.365, 7.484, 7.907], [2.111, 4.739, 6.427], [5.14, 7.678, 14.282], [8.258, 4.146, 8.888], [6.875, 0.624, 7.438], [3.033, 4.495, 7.722], [9.944, 7.774, 7.991], [8.42, 1.098, 10.779], [0.143, 3.432, 11.895], [5.924, 9.937, 6.89], [8.842, 2.826, 8.136], [7.678, 9.755, 15.965], [4.935, 7.755, 5.826], [0.576, 4.932, 6.925], [10.242, 9.147, 5.797], [4.15, 6.377, 14.175], [8.199, 10.23, 9.926], [5.765, 2.68, 9.548], [5.98, 1.523, 8.43], [6.817, 7.133, 11.682], [2.509, 6.536, 14.223], [8.92, 4.156, 10.34], [6.601, 7.268, 14.839], [1.67, 0.915, 8.653], [10.326, 1.927, 6.167], [8.086, 10.448, 8.283], [1.925, 4.318, 10.061], [0.141, 6.06, 17.613], [6.731, 1.204, 17.776], [0.358, 1.49, 15.043], [1.538, 4.565, 23.672], [7.83, 3.696, 15.027], [8.544, 6.01, 22.142], [4.347, 8.696, 15.287], [8.579, 1.307, 19.834], [1.604, 4.684, 18.221], [4.898, 8.287, 18.8], [9.5, 8.816, 17.46], [6.786, 2.175, 21.666], [8.459, 0.097, 17.896], [1.532, 2.122, 23.61], [9.75, 4.029, 14.227], [3.287, 3.418, 23.249], [1.15, 3.905, 16.279], [6.788, 3.424, 23.253], [8.383, 6.309, 19.991], [5.041, 9.816, 23.669], [3.323, 1.759, 19.502], [10.285, 7.417, 21.651], [3.369, 6.969, 19.518], [8.685, 4.863, 16.41], [9.223, 8.124, 12.607], [0.102, 5.375, 15.461], [0.768, 8.136, 16.883], [6.791, 10.144, 21.856], [8.544, 9.822, 23.667], [6.764, 7.654, 19.564], [3.291, 4.888, 21.857], [8.734, 5.552, 12.495], [8.917, 5.113, 18.523], [10.288, 10.144, 21.845], [1.45, 1.13, 20.047], [3.286, 2.167, 21.661], [7.957, 1.892, 15.476], [5.042, 0.759, 22.147], [10.291, 8.671, 23.235], [1.539, 0.756, 22.134], [10.28, 2.171, 21.655], [7.183, 6.71, 17.718], [2.13, 7.811, 13.345], [2.223, 8.161, 18.313], [8.54, 2.129, 23.618], [5.042, 6.007, 22.145], [5.085, 0.912, 20.09], [3.293, 8.67, 23.239], [6.802, 7.423, 21.66], [3.295, 7.416, 21.656], [3.293, 10.14, 21.848], [5.035, 4.568, 23.677], [2.215, 2.806, 18.199], [7.595, 9.331, 19.132], [1.541, 7.374, 23.604], [1.749, 5.814, 19.968], [1.403, 1.361, 16.616], [6.622, 2.171, 19.503], [8.551, 7.379, 23.617], [6.79, 4.895, 21.863], [5.384, 0.656, 15.116], [8.539, 0.763, 22.14], [1.54, 6.002, 22.138], [8.032, 7.796, 16.151], [5.034, 2.125, 23.623], [10.287, 3.733, 19.098], [5.046, 7.375, 23.615], [8.54, 4.573, 23.674], [10.29, 4.889, 21.853], [4.851, 3.065, 18.682], [6.796, 8.672, 23.245], [10.287, 3.419, 23.245], [1.542, 9.816, 23.66], [3.659, 10.442, 14.03], [5.558, 4.979, 17.898], [3.788, 9.231, 17.272], [1.735, 9.803, 16.269], [4.853, 2.099, 16.498], [3.45, 5.576, 17.977], [7.201, 0.627, 13.101], [1.674, 5.166, 13.897], [7.306, 3.966, 18.826], [10.275, 1.13, 17.943], [1.299, 2.94, 13.94], [9.79, 7.31, 15.392], [7.097, 0.5, 14.834], [0.711, 8.662, 12.144], [5.976, 3.928, 15.982], [5.203, 6.076, 19.981], [10.332, 1.961, 19.653], [1.865, 6.789, 15.732], [2.976, 1.851, 15.169], [3.536, 0.726, 17.738]]}, "structure_after_r2SCAN": {"cell_angstrom": [10.5, 10.5, 29.0], "elements": "Si O Si O O O O O O Si O O O O Si Si O Si O Si O O O O Si O Si Si O O Si O O Si Si Si O O O Si O Si O O O Si Si Si Si O O O O O O O O O O O Si Si O O Si O O Si O O O O O O O Hf Hf O O Hf O O O Hf O O Hf O Hf O O Hf O Hf O O Hf Hf O O Hf O O Hf O O O O Hf Hf Hf O O O O O Hf O Hf O O O O O O O O Hf Hf O O O Hf Hf Hf O O O O O O Hf Hf O Lu Lu Lu O Lu O O O O O Lu O Al Lu O O Al O O O", "tags": "00010100001101010001111001111001111101100101001000011001000111011110001111212111112121212121211111221211212122221112212222211211122122121222122211111111111111111111", "positions_angstrom": [[9.522, 5.212, 6.545], [1.116, 10.161, 7.756], [8.882, 2.516, 6.538], [1.713, 10.438, 12.271], [2.77, 6.05, 5.713], [7.977, 3.027, 12.559], [8.828, 3.955, 5.762], [6.67, 3.954, 9.111], [2.35, 8.626, 5.831], [1.227, 9.735, 6.166], [5.363, 8.588, 12.824], [8.9, 6.927, 10.163], [7.623, 1.512, 6.271], [4.638, 8.216, 10.282], [9.323, 7.994, 6.485], [3.372, 4.47, 9.264], [2.025, 3.406, 5.45], [4.542, 7.228, 8.996], [2.175, 1.933, 7.501], [2.838, 0.665, 11.338], [6.914, 9.492, 10.551], [0.695, 1.869, 9.56], [2.423, 2.278, 11.553], [5.944, 7.46, 8.177], [6.15, 8.318, 6.797], [4.22, 0.327, 12.014], [8.359, 6.968, 11.691], [10.052, 7.902, 9.581], [2.747, 0.37, 9.731], [8.635, 5.38, 7.913], [1.447, 2.0, 6.044], [9.624, 9.436, 10.063], [6.07, 2.18, 11.022], [5.912, 8.422, 11.263], [9.229, 4.061, 12.002], [1.271, 2.974, 10.592], [1.71, 0.561, 5.323], [4.219, 3.138, 9.557], [0.918, 7.704, 10.374], [3.375, 7.465, 6.281], [9.518, 6.581, 5.703], [7.335, 1.64, 11.856], [7.717, 8.217, 6.377], [4.256, 5.765, 9.637], [3.365, 7.484, 7.907], [2.111, 4.739, 6.427], [5.37, 7.403, 14.02], [8.258, 4.146, 8.888], [6.875, 0.624, 7.438], [3.033, 4.495, 7.722], [9.944, 7.774, 7.991], [8.397, 1.103, 10.747], [0.192, 3.288, 11.735], [5.924, 9.937, 6.89], [8.842, 2.826, 8.136], [7.867, 9.538, 15.636], [4.935, 7.755, 5.826], [0.576, 4.932, 6.925], [10.242, 9.147, 5.797], [4.337, 6.175, 13.644], [8.228, 10.229, 9.904], [5.758, 2.688, 9.526], [5.98, 1.523, 8.43], [6.741, 7.043, 11.493], [2.728, 6.487, 13.821], [8.914, 4.157, 10.359], [6.852, 6.99, 14.492], [1.67, 0.915, 8.653], [10.326, 1.927, 6.167], [8.086, 10.448, 8.283], [1.938, 4.322, 10.023], [0.386, 6.013, 17.132], [7.014, 0.899, 17.459], [0.506, 1.425, 14.753], [1.845, 4.446, 23.212], [7.924, 3.567, 14.715], [8.85, 5.891, 21.682], [4.554, 8.225, 15.142], [8.886, 1.219, 19.409], [1.91, 4.665, 17.672], [5.307, 8.239, 18.494], [9.876, 8.706, 16.945], [7.093, 2.055, 21.206], [8.796, -0.091, 17.544], [1.838, 2.002, 23.149], [9.844, 3.957, 13.768], [3.594, 3.298, 22.788], [1.39, 3.915, 15.735], [7.095, 3.305, 22.792], [8.698, 6.129, 19.556], [5.348, 9.697, 23.208], [3.606, 1.768, 19.077], [10.592, 7.298, 21.191], [3.695, 6.89, 19.053], [8.899, 4.896, 15.918], [9.042, 8.153, 12.515], [0.276, 5.358, 14.966], [1.193, 8.069, 16.439], [7.098, 10.025, 21.395], [8.851, 9.703, 23.206], [7.139, 7.536, 19.15], [3.598, 4.769, 21.396], [8.716, 5.562, 12.43], [9.218, 5.004, 18.052], [10.595, 10.024, 21.385], [1.748, 1.109, 19.59], [3.593, 2.048, 21.2], [7.979, 1.772, 15.238], [5.348, 0.64, 21.686], [10.598, 8.552, 22.774], [1.846, 0.636, 21.674], [10.587, 2.052, 21.195], [7.529, 6.641, 17.29], [2.429, 7.953, 13.191], [2.672, 8.161, 17.83], [8.846, 2.01, 23.158], [5.348, 5.888, 21.685], [5.335, 0.84, 19.63], [3.599, 8.55, 22.778], [7.108, 7.303, 21.2], [3.602, 7.296, 21.196], [3.6, 10.021, 21.388], [5.342, 4.449, 23.216], [2.54, 2.797, 17.665], [8.119, 9.154, 18.868], [1.848, 7.255, 23.144], [2.075, 5.73, 19.469], [1.649, 1.212, 16.258], [6.925, 2.037, 19.037], [8.858, 7.259, 23.157], [7.097, 4.776, 21.403], [5.364, 0.237, 15.172], [8.846, 0.644, 21.68], [1.847, 5.883, 21.678], [8.391, 7.63, 15.666], [5.341, 2.006, 23.162], [10.61, 3.639, 18.598], [5.353, 7.256, 23.155], [8.847, 4.453, 23.213], [10.597, 4.77, 21.392], [5.15, 2.983, 18.212], [7.103, 8.553, 22.784], [10.593, 3.299, 22.784], [1.849, 9.697, 23.199], [3.618, 9.94, 13.827], [5.864, 4.904, 17.485], [4.408, 9.291, 16.949], [2.105, 9.731, 15.698], [4.846, 2.091, 16.058], [3.775, 5.517, 17.503], [7.074, 0.591, 13.006], [1.729, 5.282, 13.328], [7.639, 3.797, 18.264], [10.575, 0.988, 17.57], [1.5, 2.851, 13.671], [10.205, 7.332, 14.836], [7.081, 0.333, 14.722], [0.631, 8.623, 12.216], [6.092, 3.859, 15.539], [5.513, 5.944, 19.512], [10.62, 1.897, 19.236], [2.167, 6.585, 15.374], [3.131, 1.819, 14.8], [3.68, 0.683, 17.372]]}, "run_times": ["melt and quench of 2 cells with the learned potential PET-MAD, 64 runs (164 atoms): 2,341 to 5,345 s each on 4 vCPUs (AMD EPYC, Intel Xeon).", "r²SCAN relaxation, 128 runs (164 atoms): 129 to 1,800 s each on 16 vCPUs (AMD EPYC, Intel Xeon).", "HSE06 single point, 4 runs (164 atoms): 453 to 1,175 s each on 16 vCPUs (AMD EPYC, Intel Xeon)."]}